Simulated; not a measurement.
{"formula": "Sr2CoN2", "space_group": "C2/m", "property": "relaxed structure and formation energy", "method": {"name": "r²SCAN", "program": "dft", "known_error": "On compounds other than oxides and halides in our tests, it missed measured formation enthalpies by 0.06 eV per atom and volumes by 1.6% on average. Its competing phases and elements may have used any of our builds. Put on one zero, their energies agreed within 0.13 meV per atom in nine of ten, but about one magnetic run in fifty ended in another state."}, "notes": ["A learned potential took the relaxation's first steps, and DFT finished it. No distortion of lower symmetry was looked for, except any that an order of spins or orbitals brings, so the crystal may be unstable against one.", "The hull is built from a list of measured and predicted phases of these elements, in the same method. Most of those were relaxed by a learned potential and then loosely by DFT, which in a few left the potential's cell as it was.", "In our tests the cohesive energies of 22 transition metals missed by 0.4 eV per atom on average, and a compound carries its elements' errors in proportion.", "A label such as Sr1 counts that element's sites, in the structure's order.", "Its gap is called direct or indirect in the zone of the magnetic cell, which is twice as large as the crystal's primitive cell and folds its bands.", "r²SCAN can choose the wrong magnetic order, or give one to a crystal that really has none."], "caution": "Some of these results are doubtful; see the notes after them.", "structure": {"cell": {"a": 11.342, "b": 5.286, "c": 7.177, "beta": 124.22}, "sites": [["Sr", "4i", 0.0531, 0, 0.2865], ["Sr", "4i", 0.3197, 0, 0.9082], ["Co", "4i", 0.3719, 0, 0.3788], ["N", "4i", 0.1941, 0, 0.116], ["N", "4i", 0.4736, 0, 0.6832]], "relaxed_in": "r²SCAN", "before_relaxation": {"source": "a calculated one from the Alexandria database", "space_group": "C2/m", "cell": {"a": 11.49, "b": 5.265, "c": 7.447, "beta": 126.29}, "sites": [["Sr", "4i", 0.0601, 0, 0.2886], ["Sr", "4i", 0.3127, 0, 0.9125], ["Co", "4i", 0.3776, 0, 0.3723], ["N", "4i", 0.189, 0, 0.1108], ["N", "4i", 0.4791, 0, 0.674]]}}, "values": {"formation_energy_eV_per_atom": -0.635, "energy_above_hull_meV_per_atom": 50, "cohesive_energy_eV_per_atom": 4.21, "band_gap_eV": 0.57, "gap_is_direct": false, "least_direct_gap_eV": 0.62, "density_g_per_cm3": 4.9, "volume_Å3_per_atom": 17.79, "magnetic_order": "antiferromagnetic", "kind_of_order_is_decided_in_this_method": true, "net_moment_μB_per_formula_unit": 0.0, "dimensions_of_bonding": 3, "is_polar": false, "nearest_neighbours_Å": {"Co–N": 1.81, "Sr–N": 2.5}, "neighbours": {"Sr1": "4 N (1 at 2.50, 1 at 2.66 and 2 at 2.68 Å) [SrN₄, with angles of 89, 92, 100 and 160°]", "Sr2": "5 N (4 at 2.52 to 2.65 and 1 at 2.97 Å) [SrN₅ square pyramid]", "Co": "3 N (1 at 1.81, 1 at 1.83 and 1 at 2.04 Å) and 1 Co at 2.40 Å [distorted CoN₃ trigonal plane]", "N1": "1 Co at 1.83 Å and 5 Sr at 2.50 to 2.66 Å", "N2": "2 Co at 1.81 and 2.04 Å (77° apart) and 4 Sr (1 at 2.52, 2 at 2.68 and 1 at 2.97 Å)"}, "shortest_distances_of_other_pairs_Å": {"Sr–Co": 3.08, "Sr–Sr": 3.52}, "lowest_mixture_of_other_formulas": [{"formula": "Sr8Co3N8", "space_group": "C2/m", "share_of_atoms": 0.543, "formation_energy_eV_per_atom": -0.703, "structure_is_from": "the Materials Project"}, {"formula": "Sr3Co2N3", "space_group": "I4/mmm", "share_of_atoms": 0.457, "formation_energy_eV_per_atom": -0.659, "structure_is_from": "our own calculations"}], "energy_above_that_mixture_meV_per_atom": 47}, "notes_on_the_results": {"notes": ["Through its 4 N, Sr1 shares edges with 5 Sr, and corners with 4 Sr (Sr–N–Sr 88 to 175°) and 6 Co. Through its 5 N, Sr2 shares edges with 7 Sr and 1 Co, and corners with 4 Sr (Sr–N–Sr 88 to 175°) and 5 Co. Through its 3 N, Co shares edges with 1 Sr and 1 Co, and corners with 11 Sr.", "The formation energy is relative to fcc Sr (ferromagnetic in r²SCAN, unlike the real metal; the moments lower that metal by about 8 meV per Sr atom), ferromagnetic fcc Co (lower in r²SCAN than its usual form) and N₂ molecules.", "The crystal lies 50 meV per atom above another structure of this formula, one built by analogy with a form of Sr₂NiN₂, in space group I4/mmm. That structure has a formation energy of −0.685 eV per atom and 18.6 Å³ per atom, and is listed with 10 atoms in its primitive cell. On its own mesh of k-points, that structure's gap is 0.8 eV in r²SCAN (a full calculation may find another magnetic order, and a gap that differs by about 1 eV).", "Without a U, the gap in r²SCAN of a compound with moments on an open d shell can be several times too narrow."]}, "run_times": {"relaxation_and_ground_state": ["The learned potential PET-OMat, first guess at the structure, which DFT may not use (10 atoms): 14 s on 4 vCPUs (AMD EPYC).", "r²SCAN single point, 2 runs (10 atoms): 17 s (288 k-points, light settings) and 19 s (60 k-points, spin-polarised) on 4 vCPUs (AMD EPYC).", "r²SCAN single point, 45 runs (spin-polarised): from 8 s (10 atoms, 288 k-points, light settings) to 37 s (20 atoms, 144 k-points, light settings) on 16 vCPUs, summing to 13 min.", "r²SCAN relaxation, 9 runs (spin-polarised): from 9 s (10 atoms, 108 k-points, 2 steps) to 52 s (20 atoms, 120 k-points, 7 steps) on 16 vCPUs (AMD EPYC), summing to 4.0 min.", "r²SCAN single point with band energies, 3 runs (20 atoms, 144 k-points, spin-polarised): from 42 s (bands at 15 k-points) to 57 s (bands at 229 k-points) on 16 vCPUs (AMD EPYC), summing to 2.4 min.", "Together these used 5.2 vCPU-hours."]}}